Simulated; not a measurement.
{"formula": "Rb2Ag2ThSe4", "space_group": "C2/m", "property": "electric field gradients and quadrupole couplings", "method": {"name": "r²SCAN+rVV10", "program": "dft", "known_error": "In our tests on 74 crystals, 83 quadrupole couplings of various elements lay typically 10% from the measured ones, and within 25% four times in five, though small ones can be far off."}, "notes": ["The gradients are for atoms at rest. Vzz is the tensor's principal value of largest size. A coupling is the size of eQVzz/h, for the isotope's tabulated quadrupole moment Q (Stone, IAEA, INDC(NDS)-0833, 2021). A site's number counts its element's sites in the structure's order.", "Spin–orbit coupling is left out, which can move the gradients at and beside Th. In our tests it moved some heavy elements' by next to nothing, and Bi's in Bi₂Se₃ by over half.", "We haven't compared a gradient at Th with measurement, so the known error doesn't cover it.", "The remaining notes are on the crystal's structure and ground state.", "r²SCAN+rVV10 puts Cu's and Ag's filled d levels too high, so such a compound's gap is typically 0.6 to 1.1 eV too narrow, and can close."], "caution": "Some of these results are doubtful; see the notes after them.", "structure": {"cell": {"a": 15.589, "b": 4.306, "c": 8.142, "beta": 109.79}, "sites": [["Rb", "4i", 0.1356, 0, 0.5705], ["Ag", "4i", 0.3167, 0, 0.0127], ["Th", "2a", 0, 0, 0], ["Se", "4i", 0.1954, 0, 0.195], ["Se", "4i", 0.4869, 0, 0.238]], "relaxed_in": "r²SCAN+rVV10", "starting_structure": "a calculated one from the Alexandria database"}, "values": {"sites": {"Rb": {"Vzz_1e21_V_per_m2": -1.79, "asymmetry": 0.02, "Vzz_axis": "at 55° to its shortest bond (to Se)", "isotope": "87Rb", "quadrupole_coupling_size_MHz": 5.78, "highest_NQR_line_MHz": 2.89}, "Ag": {"Vzz_1e21_V_per_m2": -1.35, "asymmetry": 0.78}, "Th": {"Vzz_1e21_V_per_m2": 15.2, "asymmetry": 0.4, "isotope": "229Th", "quadrupole_coupling_size_MHz": 1143, "highest_NQR_line_MHz": 333}, "Se1": {"Vzz_1e21_V_per_m2": -11.9, "asymmetry": 0.83}, "Se2": {"Vzz_1e21_V_per_m2": 8.57, "asymmetry": 0.24}}}, "ground_state": {"method": "r²SCAN+rVV10", "program": "dft", "energy_above_hull_meV_per_atom": 0, "magnetic_order": "none"}, "notes_on_the_results": {"notes": ["Where the asymmetry is near 1, Vzz's sign and axis say little."]}, "run_times": {"this_property": ["r²SCAN+rVV10 single point with electric field gradients (9 atoms, 160 k-points): 23 s on 4 vCPUs (AMD EPYC)."]}}